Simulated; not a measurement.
{"material": "amorphous HfTiO₄ on GaN", "family": "amorphous insulators on GaN and silicon carbide", "design": {"channel": "GaN", "host": "Ti", "guest": "Hf", "share": 0.5, "nitrogen": 0}, "what": "one cell of amorphous HfTiO₄", "formula": "Hf17Ti17O68", "method": "Quenched from the melt with the learned potential PET-MAD, which also gave the vibrations, and relaxed with its cell in r²SCAN (our DFT code). The gap with vibrations is from one snapshot, so its difference from the gap at rest is noisy. A gap is at Γ. It passes over one filled level for every 20 anions, and up to as many empty ones that are spread over fewer than ten atoms. The optical permittivity is from r²SCAN in VASP.", "check_against_measurements": {"summary": "Barriers for holes were compared with 18 photoemission values from three groups, mostly of simple oxides on GaN. A change of insulator within one group's values was 0.63 eV off, against 1.03 eV for predicting no change, but among the metal oxides alone it was hardly better than predicting no change. Barriers for electrons failed the same check (1.6 eV off, no better than no change), and oxynitrides, the interface's own dipole and the other properties are unchecked.", "properties": {"barrier for holes": {"bar": "missed, with an error in a change of 0.63 eV, where 0.5 was allowed and predicting no change gives 1.03", "least_change_taken_as_resolved": "0.65 eV"}}, "failed": {"barrier for electrons": "an error in a change of 1.63 eV, against a bar of 0.50 and 1.60 for predicting no change"}}, "known_limit": "Against 12 measured cases on GaN and SiC, ten of this method's conduction edges were within about 0.8 eV, as often high as low. MgO's was about 3 eV too low, and that of an oxide of Al and Ti 1.5 eV too high. So a change in the barrier for electrons between insulators was no better than predicting none.", "caveats": ["By our own rule, a cell is partly crystallised if its cations' strongest Bragg peak is over half a perfect crystal's. Glassy ones have 0.15 to 0.4 of it, and some lie between.", "The hybrid's gaps of these glasses can miss those of real films by about 2 eV either way. Silica's is 9.9 eV against a measured 8.9 (Afanas'ev and Stesmans, 2000), and MgO's barriers on GaN are 2.3 eV for holes and 0.1 for electrons, against a measured 1.2 and 2.8 (Supardan and colleagues, 2019)."], "quench_ps": 14.1, "partly_crystallised": false, "density_g_cm3": 6.179, "optical_permittivity_zz": 4.331, "gap_ev": {"r2scan": 3.6, "hse06": 4.717, "dielectric_dependent_pbe0": 5.299, "dielectric_dependent_pbe0_with_vibrations": 5.129}, "cations": {"Hf": {"anions_around": 6.529, "median_bond_angstrom": 2.11}, "Ti": {"anions_around": 5.353, "median_bond_angstrom": 1.921}}, "largest_force_left_ev_angstrom": 0.048, "structure_from_learned_potential": {"lattice_angstrom": [[11.015, 0.0, 0.0], [0.0, 11.015, 0.0], [0.0, 0.0, 11.015]], "sites_fractional": [["O", 0.7298, 0.4242, 0.1016], ["O", 0.9467, 0.5134, 0.0144], ["O", 0.3238, 0.1962, 0.12], ["O", 0.1867, 0.5638, 0.4097], ["Ti", 0.1331, 0.5199, 0.2634], ["Ti", 0.3664, 0.68, 0.7596], ["O", 0.2612, 0.2134, 0.5517], ["Ti", 0.5536, 0.4693, 0.7136], ["O", 0.735, 0.5067, 0.7038], ["O", 0.829, 0.8205, 0.2145], ["Hf", 0.3441, 0.6366, 0.4593], ["O", 0.4076, 0.8091, 0.8568], ["Ti", 0.1573, 0.1266, 0.1366], ["O", 0.2088, 0.0406, 0.9841], ["O", 0.9988, 0.4288, 0.2443], ["Hf", 0.4399, 0.2847, 0.5241], ["Hf", 0.4039, 0.3831, 0.1176], ["Ti", 0.4504, 0.99, 0.6446], ["O", 0.2604, 0.4423, 0.2013], ["Hf", 0.1538, 0.8468, 0.5282], ["O", 0.2699, 0.7874, 0.3782], ["Ti", 0.7458, 0.0732, 0.2403], ["O", 0.1189, 0.0325, 0.5033], ["Hf", 0.4633, 0.0966, 0.2198], ["O", 0.5688, 0.7556, 0.1099], ["O", 0.1913, 0.4842, 0.6698], ["O", 0.0168, 0.1433, 0.7336], ["O", 0.2983, 0.7274, 0.6089], ["O", 0.426, 0.4743, 0.4505], ["O", 0.0654, 0.9685, 0.1643], ["O", 0.4218, 0.3571, 0.6914], ["O", 0.8516, 0.0332, 0.3534], ["O", 0.7611, 0.1365, 0.8309], ["Hf", 0.2759, 0.4005, 0.8103], ["O", 0.9562, 0.4948, 0.5279], ["O", 0.2959, 0.0006, 0.2651], ["O", 0.6119, 0.8995, 0.9057], ["O", 0.7896, 0.0184, 0.0701], ["O", 0.6739, 0.6038, 0.2484], ["O", 0.8142, 0.2225, 0.1887], ["Ti", 0.6464, 0.256, 0.9331], ["Ti", 0.5869, 0.5219, 0.389], ["Hf", 0.3633, 0.1471, 0.9306], ["Hf", 0.1989, 0.8384, 0.2195], ["O", 0.3365, 0.017, 0.7833], ["O", 0.556, 0.8681, 0.6145], ["O", 0.5084, 0.1291, 0.5902], ["Ti", 0.0391, 0.5373, 0.6598], ["O", 0.9645, 0.6325, 0.8137], ["Hf", 0.9227, 0.3503, 0.1023], ["Ti", 0.7407, 0.9929, 0.9074], ["O", 0.6221, 0.4004, 0.8607], ["O", 0.3178, 0.9672, 0.5509], ["O", 0.8332, 0.3161, 0.9249], ["O", 0.306, 0.8221, 0.0687], ["O", 0.5232, 0.6326, 0.6565], ["O", 0.875, 0.8972, 0.8897], ["O", 0.5098, 0.6885, 0.3831], ["Ti", 0.4838, 0.8531, 0.0082], ["Hf", 0.8199, 0.4987, 0.8687], ["O", 0.5396, 0.1542, 0.8688], ["O", 0.3936, 0.1904, 0.3643], ["O", 0.7225, 0.6276, 0.9535], ["Hf", 0.0909, 0.6175, 0.9718], ["O", 0.1253, 0.9108, 0.7326], ["O", 0.7382, 0.8159, 0.4431], ["O", 0.6979, 0.593, 0.4926], ["O", 0.958, 0.4084, 0.7567], ["Hf", 0.9502, 0.8056, 0.734], ["Ti", 0.658, 0.7371, 0.5903], ["O", 0.9395, 0.8979, 0.5702], ["O", 0.6248, 0.1715, 0.3064], ["O", 0.3886, 0.3284, 0.9445], ["O", 0.8227, 0.2618, 0.6156], ["O", 0.5267, 0.4045, 0.2595], ["O", 0.6003, 0.9612, 0.2444], ["Ti", 0.894, 0.2433, 0.7585], ["O", 0.4859, 0.5304, 0.0546], ["O", 0.0573, 0.707, 0.6157], ["Hf", 0.2267, 0.8779, 0.8961], ["O", 0.0527, 0.226, 0.068], ["Ti", 0.6363, 0.5784, 0.0821], ["O", 0.453, 0.0108, 0.0491], ["O", 0.5649, 0.2385, 0.0944], ["O", 0.2146, 0.6928, 0.8423], ["O", 0.1401, 0.1807, 0.2971], ["O", 0.4115, 0.5363, 0.8191], ["Ti", 0.2367, 0.1127, 0.4056], ["Hf", 0.791, 0.425, 0.5446], ["Ti", 0.895, 0.8847, 0.4152], ["Hf", 0.9268, 0.8893, 0.0791], ["O", 0.732, 0.4002, 0.3677], ["Hf", 0.6493, 0.7825, 0.2815], ["O", 0.1866, 0.4732, 0.9486], ["O", 0.236, 0.2225, 0.8071], ["O", 0.065, 0.8098, 0.9787], ["O", 0.1254, 0.6624, 0.162], ["O", 0.0485, 0.831, 0.3675], ["Hf", 0.1816, 0.0962, 0.6792], ["O", 0.5982, 0.3869, 0.5603], ["Ti", 0.6737, 0.3244, 0.2325], ["O", 0.7775, 0.7634, 0.6923]]}, "structure_after_r2scan": {"lattice_angstrom": [[10.838, -0.275, 0.088], [-0.275, 11.26, -0.007], [0.088, -0.007, 10.876]], "sites_fractional": [["O", 0.7242, 0.4281, 0.0976], ["O", 0.9433, 0.5131, 0.0174], ["O", 0.3233, 0.188, 0.1211], ["O", 0.1898, 0.5617, 0.4199], ["Ti", 0.1368, 0.5141, 0.273], ["Ti", 0.3566, 0.6722, 0.762], ["O", 0.2582, 0.2101, 0.5517], ["Ti", 0.5513, 0.4733, 0.7141], ["O", 0.7372, 0.5093, 0.7026], ["O", 0.8295, 0.8154, 0.2121], ["Hf", 0.35, 0.6392, 0.4713], ["O", 0.4077, 0.8068, 0.8519], ["Ti", 0.1523, 0.1211, 0.1357], ["O", 0.2034, 0.0349, 0.9829], ["O", 0.9988, 0.4227, 0.2448], ["Hf", 0.4395, 0.2853, 0.5211], ["Hf", 0.401, 0.3744, 0.1273], ["Ti", 0.4521, 0.9946, 0.6422], ["O", 0.2584, 0.4294, 0.2134], ["Hf", 0.1577, 0.8441, 0.5285], ["O", 0.2751, 0.781, 0.3784], ["Ti", 0.7482, 0.0774, 0.239], ["O", 0.1169, 0.0248, 0.5034], ["Hf", 0.4637, 0.0919, 0.2176], ["O", 0.5673, 0.7568, 0.1024], ["O", 0.2128, 0.5109, 0.6832], ["O", 0.0107, 0.1455, 0.7271], ["O", 0.2991, 0.7396, 0.6148], ["O", 0.4246, 0.4792, 0.4493], ["O", 0.0631, 0.9679, 0.17], ["O", 0.4182, 0.361, 0.6905], ["O", 0.8537, 0.0327, 0.3494], ["O", 0.7612, 0.1385, 0.8319], ["Hf", 0.2749, 0.3983, 0.8186], ["O", 0.9675, 0.4937, 0.5346], ["O", 0.2948, 0.9964, 0.2694], ["O", 0.6152, 0.9093, 0.8991], ["O", 0.796, 0.0179, 0.0699], ["O", 0.669, 0.6081, 0.2461], ["O", 0.8163, 0.2279, 0.1824], ["Ti", 0.6433, 0.2566, 0.9285], ["Ti", 0.5881, 0.5226, 0.389], ["Hf", 0.3607, 0.1472, 0.9286], ["Hf", 0.1977, 0.8337, 0.2233], ["O", 0.3341, 0.0155, 0.7832], ["O", 0.5534, 0.8742, 0.6074], ["O", 0.5074, 0.1361, 0.5867], ["Ti", 0.0491, 0.5431, 0.6669], ["O", 0.9601, 0.6313, 0.8133], ["Hf", 0.9344, 0.3459, 0.0952], ["Ti", 0.7527, 0.9951, 0.9034], ["O", 0.6203, 0.4006, 0.8603], ["O", 0.3187, 0.9707, 0.548], ["O", 0.8316, 0.3172, 0.9238], ["O", 0.3075, 0.8243, 0.0673], ["O", 0.5094, 0.6302, 0.6429], ["O", 0.8837, 0.8982, 0.8849], ["O", 0.5168, 0.6938, 0.3913], ["Ti", 0.4834, 0.8557, 0.0048], ["Hf", 0.8171, 0.498, 0.872], ["O", 0.5333, 0.1625, 0.8546], ["O", 0.3939, 0.1911, 0.3605], ["O", 0.7223, 0.6266, 0.9497], ["Hf", 0.0935, 0.6159, 0.9837], ["O", 0.119, 0.9087, 0.7346], ["O", 0.7379, 0.8181, 0.4377], ["O", 0.7023, 0.5948, 0.4909], ["O", 0.9724, 0.4101, 0.7643], ["Hf", 0.9404, 0.7976, 0.7312], ["Ti", 0.6466, 0.7421, 0.5798], ["O", 0.9372, 0.8899, 0.5678], ["O", 0.6267, 0.1709, 0.3046], ["O", 0.383, 0.3276, 0.949], ["O", 0.8194, 0.2745, 0.6182], ["O", 0.5276, 0.3934, 0.2668], ["O", 0.6011, 0.9615, 0.2413], ["Ti", 0.8957, 0.2501, 0.7569], ["O", 0.4771, 0.5259, 0.0659], ["O", 0.0562, 0.7069, 0.6147], ["Hf", 0.2269, 0.8772, 0.894], ["O", 0.0574, 0.2231, 0.0618], ["Ti", 0.6331, 0.5754, 0.0815], ["O", 0.4541, 0.0119, 0.0437], ["O", 0.5647, 0.2346, 0.0904], ["O", 0.2071, 0.695, 0.8475], ["O", 0.1374, 0.175, 0.2969], ["O", 0.4171, 0.5378, 0.826], ["Ti", 0.2343, 0.1106, 0.4047], ["Hf", 0.7931, 0.4328, 0.5414], ["Ti", 0.8979, 0.8873, 0.4104], ["Hf", 0.9276, 0.889, 0.0776], ["O", 0.739, 0.408, 0.3622], ["Hf", 0.6462, 0.7854, 0.2743], ["O", 0.184, 0.4734, 0.9562], ["O", 0.2352, 0.22, 0.8062], ["O", 0.0659, 0.8028, 0.9948], ["O", 0.1372, 0.6518, 0.1697], ["O", 0.0513, 0.827, 0.365], ["Hf", 0.1756, 0.0926, 0.6809], ["O", 0.5974, 0.3915, 0.5554], ["Ti", 0.6774, 0.326, 0.2308], ["O", 0.7636, 0.7611, 0.6898]]}, "run_times": ["r²SCAN and HSE06 on the channel's crystal in our DFT code (4 atoms): 11 s on 16 vCPUs (Intel Xeon).", "melt, quench and vibrations of the glass with PET-MAD, 6 runs (102 atoms): 2,140 to 2,190 s each on 4 vCPUs (AMD EPYC).", "r²SCAN relaxation of the glass in our DFT code, 6 runs (102 atoms): 198 to 529 s each on 16 vCPUs (AMD EPYC, Intel Xeon).", "levels of the glass in our DFT code, once with HSE06 and twice with dielectric-dependent PBE0, 6 runs (102 atoms): 435 to 1,007 s each on 16 vCPUs (AMD EPYC, Intel Xeon).", "melt and quench of the insulator on the channel with PET-MAD, 10 runs (285 atoms): 723 to 2,767 s each on 16 vCPUs (AMD EPYC, Intel Xeon).", "r²SCAN relaxation of the stack in our DFT code, 10 runs (375 atoms): 566 to 1,362 s each on 16 vCPUs (AMD EPYC, Intel Xeon)."]}